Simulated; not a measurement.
{"formula": "Ga2SbAs", "space_group": "P-4m2", "property": "Raman spectrum", "method": {"name": "harmonic modes at Γ, from force constants by displacements in r²SCAN+rVV10, and Born charges and Raman tensors by perturbation theory in r²SCAN, with Placzek's formula for a powder's areas at 532 nm and 300 K, off resonance", "program": "The DFT code, with our own scripts for the modes, their symmetries and their areas", "known_error": "In our tests on 40 insulators, half of 110 measured Raman lines were met within 1.4%, and nine in ten within 7%."}, "notes": ["Strongest means of largest area. Widths aren't calculated, and a narrow line may stand taller.", "The values leave out spin–orbit coupling.", "The remaining notes are on the crystal's structure and ground state.", "The ground state's two gaps alone don't show whether spin–orbit coupling has inverted the bands.", "With spin–orbit coupling a gap in r²SCAN+rVV10 is usually too narrow, unless the bands are inverted, so it needn't be nearer the real one than the gap without."], "caution": "Some of these results are doubtful; see the notes after them.", "values": {"lines_allowed_by_symmetry": 6, "strongest_line_cm-1": null, "strongest_line_percent_of_area": null, "strongest_line_efficiency_1e-9_per_cm_per_sr": null, "total_efficiency_1e-9_per_cm_per_sr": null, "lines": [{"frequency_cm-1": 66, "symmetry": "E", "area_percent_of_strongest": null, "kinetic_energy_and_motion": "Ga 50%, Sb 26%, As 24%"}, {"frequency_cm-1": 188, "symmetry": "B2", "area_percent_of_strongest": null, "kinetic_energy_and_motion": "Sb 54%, As 41%"}, {"frequency_cm-1": 222, "symmetry": "A1", "area_percent_of_strongest": null, "kinetic_energy_and_motion": "Ga 100%"}, {"frequency_cm-1": 226, "symmetry": "E", "area_percent_of_strongest": null, "kinetic_energy_and_motion": "Ga 54%, Sb 29%, As 17%; stretches Ga–Sb"}, {"frequency_cm-1": 245, "symmetry": "E", "area_percent_of_strongest": null, "kinetic_energy_and_motion": "Ga 54%, As 37%; stretches Ga–As"}, {"frequency_cm-1": 248, "symmetry": "B2", "area_percent_of_strongest": null, "kinetic_energy_and_motion": "Ga 54%, As 37%; stretches Ga–As and Ga–Sb"}], "optical_modes_by_where_symmetry_allows_them": {"Raman": "A1", "Raman and infrared": "2B2 + 3E"}, "mean_electronic_permittivity": 14.24}, "structure": {"cell": {"a": 4.157, "c": 5.88}, "sites": [["Ga", "2g", 0, 0.5, 0.2672], ["Sb", "1a", 0, 0, 0], ["As", "1c", 0.5, 0.5, 0.5]], "relaxed_in": "r²SCAN+rVV10", "starting_structure": "an ordered model of a disordered alloy, made by putting other elements into a structure from the Materials Project or the Crystallography Open Database and relaxing it with the learned potential PET-OMat"}, "ground_state": {"method": "r²SCAN+rVV10", "program": "dft", "energy_above_hull_meV_per_atom": 35, "magnetic_order": "none"}, "notes_on_the_results": {"notes": ["In r²SCAN+rVV10 the least direct gap is only 0.30 eV, which is too small for us to rely on a response of third order. So the lines' areas are unsettled, and nothing that rests on them counts as a value.", "By the unsettled areas, the line of largest area, at 245 cm⁻¹ and of symmetry E, has an efficiency of 37897 × 10⁻⁹ per cm and steradian, and 42% of the area of all the transverse lines. Together, they have 90977 in the same unit.", "With a least direct gap of only 0.30 eV in r²SCAN+rVV10, the Raman strengths are rough, and in our test a gap of 1.2 eV gave ZnO the wrong strongest line. They grow fast as a gap narrows, so any error in the gap shows in them, and a laser of 2.33 eV that is near the real gap, or above it, gives other strengths, by resonance.", "Polar modes are given at their transverse frequencies, with only the Raman area that is scattered within about 15 cm⁻¹ of those. Their longitudinal and oblique waves scatter at other frequencies, up to 260 cm⁻¹, and are left out of the lines, the total and the shares.", "A separate calculation of its harmonic spectrum, by frozen waves, found no imaginary mode at its own wavevectors.", "The remaining notes are on the crystal's structure and ground state.", "In r²SCAN+rVV10, a gap as narrow as this crystal's is often half the real one, or less."]}, "run_times": {"this_property": ["r²SCAN+rVV10 finite-difference Γ-point phonons with their ground state (4 atoms, 392 k-points): 18 s on 16 vCPUs (AMD EPYC).", "r²SCAN DFPT permittivity and Born charges with their ground state (4 atoms, 392 k-points, 4,400-point k-mesh for the density and further k-points of its own for the field's response): 1.7 min on 4 vCPUs (AMD EPYC).", "r²SCAN DFPT Raman tensors and χ⁽²⁾ with their ground state (4 atoms, 144 k-points, 1,521-point k-mesh for the density and further k-points of its own for the field's response): 5.7 min on 16 vCPUs (AMD EPYC).", "Together these used 1.7 vCPU-hours."]}}